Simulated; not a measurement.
{"formula": "RbHgSbSe3", "space_group": "P2_1/c", "property": "surface energy and band edges", "of": {"face": "(0 0 1)", "termination": "Hg, with Se at 0.19 Å beneath it as cut"}, "method": {"name": "r²SCAN+rVV10 on a slab, with HSE06 for the band edges that are marked so", "program": "dft", "known_error": "In our tests on ten faces, ionisation energies were on average 0.4 eV off in HSE06 and 0.8 in r²SCAN, and up to 1.1 and 1.7 too low (MgO), and seven faces' affinities 0.3 and 0.4 eV off on average, and up to 0.9 and 1.2; the surface energy is untested."}, "notes": ["The cut breaks 6.9 Rb–Se (3.46 to 3.64 Å), 2.3 Hg–Se (2.78 Å) and 2.3 Sb–Se (2.60 Å) bonds per nm², for the two new faces together.", "The slab is bare and stoichiometric. A learned potential (PET-OMat) chose its cut and starting positions, from which r²SCAN+rVV10 relaxed it, with its middle held. A reconstruction may have been missed.", "The values leave out spin–orbit coupling.", "The remaining notes are on the crystal's structure and ground state.", "The gap in r²SCAN+rVV10 is typically 20 to 30% too narrow, by our tests."], "caution": "Some of these results are doubtful; see the notes after them.", "structure": {"cell": {"a": 7.716, "b": 11.276, "c": 8.885, "beta": 106.77}, "sites": [["Rb", "4e", 0.0083, 0.2364, 0.3786], ["Hg", "4e", 0.411, 0.7488, 0.4779], ["Sb", "4e", 0.4367, 0.0014, 0.2334], ["Se", "4e", 0.2241, 0.5504, 0.4558], ["Se", "4e", 0.2233, 0.5519, 0.9044], ["Se", "4e", 0.3647, 0.2295, 0.2165]], "relaxed_in": "r²SCAN+rVV10", "starting_structure": "a measured one from the Crystallography Open Database", "slab": {"atoms": 72, "thickness_A": 25.5, "surface_cell": {"a": 7.72, "b": 11.28, "gamma": 90.0}}}, "values": {"surface_energy_J_per_m2": 0.39, "ionisation_energy_eV": 4.54, "electron_affinity_eV": 3.23, "ionisation_energy_hse06_eV": 4.75, "electron_affinity_hse06_eV": 2.98, "gap_at_face_eV": 1.31, "tensile_surface_stress_averaged_over_directions_N_per_m": 0.2, "outer_atoms_move_out_from_slab_middle_A": {"Hg": 0.13}}, "ground_state": {"method": "r²SCAN+rVV10", "program": "dft", "energy_above_hull_meV_per_atom": 0, "magnetic_order": "none"}, "notes_on_the_results": {"notes": ["Relaxing forms new Sb–Se bonds of 2.72 Å in place of severed ones.", "It moves Se atoms by up to 2.2 Å, so the values are of a face that has rearranged, and may no longer end as it was cut.", "Another cut of this face gives 0.38 J/m²."]}, "run_times": {"this_property": ["The learned potential PET-OMat, first guess at the structure, which DFT may not use (24 atoms): 11 s on 4 vCPUs (AMD EPYC).", "The learned potential PET-OMat, screening and relaxations of candidate slabs, 3 runs (at most 128 atoms): from 81 s (1 face) to 14 min (14 faces) on 16 vCPUs (AMD EPYC), summing to 18 min.", "r²SCAN+rVV10 relaxation in a fixed cell, 12 runs (cell with vacuum): from 34 s (24 atoms, 6 k-points, 7 steps) to 5.1 min (72 atoms, 6 k-points, 8 steps) on 16 vCPUs, summing to 23 min.", "r²SCAN+rVV10 single point, 18 runs: from 9 s (24 atoms, 4 k-points, cell with vacuum) to 5.4 min (72 atoms, 6 k-points, cell with vacuum) on 16 vCPUs (Intel Xeon), summing to 18 min.", "r²SCAN+rVV10 single point, 3 runs (24 atoms): from 33 s (18 k-points) to 39 s (4 k-points, cell with vacuum) on 4 vCPUs (Intel Xeon), summing to 1.9 min.", "r²SCAN+rVV10 single point with band energies, 7 runs: from 14 s (24 atoms, 24 k-points, bands at 1 k-point) to 8.8 min (120 atoms, 4 k-points, bands at 14 k-points, cell with vacuum) on 16 vCPUs (Intel Xeon), summing to 25 min.", "r²SCAN+rVV10 single point with band energies (24 atoms, 12 k-points, bands at 1 k-point): 31 s on 4 vCPUs (Intel Xeon).", "HSE06 single point with band energies (24 atoms, 20 k-points, bands at 2 k-points): 57 s on 32 vCPUs (Intel Xeon).", "HSE06 single point, 6 runs (cell with vacuum): from 60 s (24 atoms, 4 k-points) to 3.4 min (48 atoms, 4 k-points) on 16 vCPUs (Intel Xeon), summing to 12 min.", "Together these used 26 vCPU-hours.", "These runs were for 6 cuts of its faces together."]}}